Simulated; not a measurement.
{"formula": "TmAgS2", "space_group": "I4_1md", "property": "electronic permittivity and Born charges", "method": {"name": "HSE06 perturbation theory, with the ions held, on the structure from r²SCAN", "program": "our DFT code", "known_error": "In our tests of HSE06 on 19 crystals without moments, the electronic permittivity was typically 2% from the measured one, and at worst 35% too low, but no tested crystal had 4f in the core."}, "notes": ["The indices and the reflectance, at normal incidence, hold well below the gap and above the vibrations, and the polarisability is by Clausius and Mossotti's relation. A single permittivity is a mean over directions, and the single index and the reflectance follow from the mean electronic permittivity. The principal indices are listed lowest first, and the birefringence is their spread.", "Tensors have x along a and y in the plane of a and b, and a Born tensor is that of the atom at its site's listed position, with a row for each direction of the field. An element's sites are numbered in the structure's order.", "The structure's stability wasn't tested in HSE06.", "The remaining notes are on the crystal's structure and ground state.", "A real form can lie above another if it is made at high pressure or temperature. DFT can also misrank two forms, as r²SCAN puts rutile above anatase, and hcp Co above bcc.", "Tm is calculated as trivalent, with its 4f electrons held in the core, so their moment and levels are left out. Its PAW file is pslibrary's, regenerated with an added f projector that was set by agreement with VASP.", "Tm's empty 4f level may really lie below the conduction band, and narrow the gap.", "r²SCAN puts Cu's and Ag's filled d levels too high, so such a compound's gap is typically 0.6 to 1.1 eV too narrow, and can close."], "caution": "Some of these results are doubtful; see the notes after them.", "values": {"electronic_permittivity": 6.4, "refractive_index": 2.53, "principal_refractive_indices": [2.453, 2.569, 2.569], "birefringence": 0.115, "reflectance_below_the_gap": 0.188, "electronic_polarisability_Å3_per_formula_unit": 13.1, "electronic_permittivity_tensor": [[6.6, 0, 0], [0, 6.6, 0], [0, 0, 6.02]], "born_charges_e": [{"site": "Ag", "mean": 1.29, "tensor": [[1.33, 0, 0], [0, 1.43, 0], [0, 0, 1.11]]}, {"site": "Tm", "mean": 4.07, "tensor": [[4.13, 0, 0], [0, 4.17, 0], [0, 0, 3.91]]}, {"site": "S1", "mean": -2.64, "tensor": [[-3.48, 0, 0], [0, -1.89, 0], [0, 0, -2.56]]}, {"site": "S2", "mean": -2.72, "tensor": [[-1.98, 0, 0], [0, -3.7, 0], [0, 0, -2.46]]}]}, "structure": {"cell": {"a": 5.354, "c": 11.871}, "sites": [["Ag", "4a", 0, 0, 0], ["Tm", "4a", 0, 0, 0.4624], ["S", "4a", 0, 0, 0.233], ["S", "4a", 0, 0, 0.6876]], "relaxed_in": "r²SCAN", "starting_structure": "a calculated one from the Materials Project"}, "ground_state": {"method": "r²SCAN", "program": "our DFT code", "energy_above_hull_meV_per_atom": 18, "magnetic_order_without_4f_moments": "none"}, "notes_on_the_results": {"notes": ["The field's k-mesh was a little too coarse. So HSE06's response is corrected by two thirds of the change that r²SCAN shows from that mesh to a converged one, since HSE06's electronic permittivity changed by about that share in our tests. Uncorrected, the mean electronic permittivity is 6.21.", "Where the gap without exact exchange is narrow or closed, as it is here, HSE06's electronic permittivity can be far off.", "The remaining notes are on the crystal's structure and ground state.", "The crystal lies 18 meV per atom above another structure of this formula, one built by analogy in space group Pnma."]}, "run_times": {"this_property": ["Our DFT code, HSE06 single point (8 atoms, 32 k-points): 25 s on 16 vCPUs (Intel Xeon).", "Our DFT code, HSE06 DFPT permittivity and Born charges with their ground state (8 atoms, 32 k-points): 3.5 min on 16 vCPUs (Intel Xeon).", "Our DFT code, r²SCAN DFPT permittivity and Born charges with their ground state (8 atoms, 32 k-points): 76 s on 4 vCPUs (Intel Xeon).", "Our DFT code, r²SCAN DFPT permittivity and Born charges with their ground state (8 atoms, 5×5×5 k-mesh, 6×6×6 k-mesh for the field's response in a reduced basis, 8×8×8 k-mesh for the sum of the electric susceptibility): 67 s on 16 vCPUs (AMD EPYC).", "Together these used 86 vCPU-minutes."]}}